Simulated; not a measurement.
{"material": "amorphous SiO₂/largely crystalline HfO₂ with an oxide layer of 75% Ta and 25% Al", "family": "dipole layers between amorphous silica and largely crystalline hafnia", "design": {"dopant": "Al", "codopant": "Ta", "share": 75}, "added_cations_1e14_per_cm2": {"Al": 1.81, "Ta": 5.44}, "method": "Learned potentials made this structure. NEP89 quenched the two films, and PET-MAD relaxed them, and then, with every mass set to 25 u, melted the middle of the stack at 5000 K, held it at 3200 K for 4.5 ps, cooled it to 1400 K in 9 ps and then to 100 K, and relaxed it. r²SCAN at 500 eV (PAW, Γ point, dipole correction) then relaxed it for up to 12 steps, towards 0.12 eV/Å. Atoms tagged 0 stayed where the potentials put them, and those tagged 2 moved as one body. The undoped stacks' and crystalline oxides' values were calculated beforehand in the DFT code, with the same PAW files. A threshold shift is the vacuum step of a blank, which is the same stack with a layer of HfO₂, less this stack's.", "check_against_measurements": "This method missed its check: for six elements, differences between mean shifts were 0.32 V off, where 0.25 was allowed and predicting no change gives 0.44. That supports a large change's direction, and not its size. The other quantities are unchecked. Measured with Al alone, in other stacks: +40 mV for each 10¹⁴/cm² (Suarez-Segovia et al., IEEE Electron Device Letters), and +0.12 V for 0.56 nm of its oxide (Zheng et al., IEEE Transactions on Electron Devices, 2022).", "limits": "There is no silicon channel, gate metal or fixed charge, and the layer was put at the interface by hand. The potentials have no explicit long-range electrostatics. PET-MAD's energies favour large dipoles more than r²SCAN's do, so it probably exaggerates differences between layers. The slab's free faces can set its gap. The melt's height is fixed by an assumed volume for each oxide, which the added thickness mostly repeats.", "note": "This is one small glass. Its step scatters from glass to glass by 0.6 to 1.2 V, depending on the layer, so only the mean of many is a prediction. A state's shares are as the DFT code divides it among the atoms, and another division would give other shares.", "zero_of_the_shifts": "The blank only adds HfO₂ to HfO₂, which should shift nothing, yet its vacuum step lies 0.26 ± 0.05 V from that of the stack with no layer, for an unknown cause. So the zero of these shifts is unsure by about that much, and those from the blank were mostly more negative than the measured ones.", "threshold_shift_of_all_cells_V": {"mean": 0.017, "standard_error": 0.079, "cells": 126, "mean_from_the_stack_with_no_layer": 0.278}, "r2SCAN": {"vacuum_step_hafnia_less_silica_eV": -1.008, "slab_gap_eV": 3.833, "highest_filled_state_shares": {"O": 0.96, "Si": 0.0, "Hf": 0.04, "Ta": 0.0, "Al": 0.0}, "lowest_empty_state_shares": {"O": 0.39, "Si": 0.0, "Hf": 0.09, "Ta": 0.52, "Al": 0.0}, "threshold_shift_V": -0.415, "largest_force_left_eV_per_angstrom": 0.099, "dopants": {"Al": {"effective_coordination_number": 4.42, "oxygen_bond_angstrom": 1.807, "share_of_its_oxygens_on_Si": 0.22, "share_of_its_oxygens_on_Hf": 0.56}, "Ta": {"effective_coordination_number": 4.67, "oxygen_bond_angstrom": 1.911, "share_of_its_oxygens_on_Si": 0.17, "share_of_its_oxygens_on_Hf": 0.52}}, "Si_O_Si_bridges": 45, "oxygens_on_one_Si": 6, "O_O_bonds": 0}, "structure_from_the_learned_potentials": {"cell_angstrom": [10.5, 10.5, 30.0], "elements": "O O Si O O O O O O Si Si O Si Si Si O O O Si O O O Si O O O Si Si O O Si O O O Si O Si O O Si O O O O O Si O Si O Si Si O O Si Si Si O O O O O Si O O O O Si Si O O O O Hf Hf O Hf O O Hf O Hf O O Hf Hf O Hf O Hf O O O O O O Hf O O O O O Hf O Hf O O Hf Hf O O Hf O O O O O O O O O Hf O O O O Hf O O Hf Hf Hf O O Hf O Hf Hf O O O O O Hf O Ta O Ta Ta Ta O O Al O O O O Ta O O O O Al Ta O O O O O O O", "tags": "10000100011111010100010000011110100100011101110110011100100100010010101011121212111122212122221111112211112121212221212212112212111122222222112211111111111111111111111111", "positions_angstrom": [[5.536, 4.162, 10.433], [2.27, 1.735, 8.642], [4.449, 5.534, 6.444], [8.019, 7.15, 5.451], [8.524, 3.012, 6.676], [10.438, 5.096, 10.77], [5.318, 6.712, 5.703], [0.569, 9.319, 8.892], [6.514, 10.289, 7.942], [2.91, 0.768, 9.851], [2.224, 7.516, 12.083], [5.811, 8.356, 9.941], [1.07, 1.91, 12.009], [0.842, 8.058, 14.609], [6.81, 8.898, 8.759], [9.929, 3.005, 15.358], [5.598, 1.404, 6.079], [8.319, 9.069, 9.389], [6.651, 0.181, 6.344], [6.735, 7.722, 7.649], [9.37, 0.597, 8.095], [5.116, 1.118, 13.523], [8.494, 4.187, 7.788], [1.124, 5.967, 8.567], [9.398, 8.479, 7.142], [2.342, 7.92, 7.42], [1.857, 1.486, 7.054], [9.651, 3.723, 10.425], [4.288, 1.033, 10.713], [2.292, 6.023, 12.749], [6.681, 3.562, 11.455], [7.057, 4.287, 8.489], [4.249, 4.505, 12.587], [2.818, 5.676, 6.35], [5.484, 4.293, 8.834], [1.97, 3.198, 12.49], [4.62, 2.615, 6.576], [8.17, 0.663, 5.907], [8.886, 5.684, 7.372], [5.256, 8.267, 11.48], [1.36, 8.393, 13.106], [5.72, 6.906, 12.285], [1.88, 10.378, 6.822], [3.636, 8.22, 11.68], [10.336, 2.455, 11.129], [1.249, 5.792, 10.128], [4.791, 5.529, 8.039], [2.739, 4.585, 12.114], [5.78, 9.729, 12.03], [1.972, 9.331, 8.055], [1.638, 6.504, 7.1], [8.158, 3.831, 10.937], [7.614, 9.003, 19.013], [5.446, 5.493, 13.131], [9.27, 1.555, 6.772], [6.573, 7.714, 6.029], [1.43, 7.291, 10.695], [0.367, 1.914, 6.495], [4.869, 4.063, 5.844], [6.514, 1.941, 11.596], [4.868, 2.918, 8.178], [9.285, 6.987, 6.49], [3.149, 9.836, 9.047], [6.656, 4.429, 12.827], [9.59, 3.572, 8.816], [6.321, 9.27, 5.557], [5.381, 0.812, 11.914], [9.541, 9.507, 8.398], [1.837, 0.835, 11.073], [3.066, 2.214, 6.257], [2.519, 4.828, 10.504], [0.346, 6.641, 6.099], [4.945, 2.654, 20.591], [8.437, 2.293, 20.259], [10.112, 9.072, 19.872], [3.119, 0.817, 23.011], [4.505, 1.775, 18.873], [8.368, 9.909, 22.533], [1.33, 7.968, 20.305], [6.617, 7.504, 24.546], [4.72, 7.914, 20.638], [8.593, 1.143, 18.74], [10.141, 1.385, 20.96], [3.252, 0.023, 19.315], [10.118, 6.065, 23.023], [3.114, 4.691, 24.496], [8.372, 3.4, 24.119], [6.406, 3.884, 19.965], [4.87, 8.652, 24.117], [6.653, 1.461, 20.935], [1.37, 7.181, 22.73], [4.867, 1.936, 22.726], [4.869, 7.183, 22.728], [3.116, 9.941, 24.479], [5.005, 6.526, 19.169], [8.416, 7.887, 20.554], [1.704, 8.982, 15.585], [3.26, 0.247, 17.268], [3.132, 6.555, 20.877], [1.25, 6.258, 19.199], [10.117, 7.503, 24.545], [3.118, 6.064, 23.023], [3.141, 1.278, 20.998], [1.374, 2.565, 20.546], [1.986, 1.922, 15.787], [8.118, 6.251, 19.355], [6.618, 6.067, 23.02], [9.922, 5.367, 19.036], [10.122, 2.25, 24.539], [7.503, 2.392, 15.344], [8.368, 8.655, 24.118], [4.756, 2.653, 15.946], [8.373, 4.659, 22.54], [1.372, 1.935, 22.721], [1.364, 9.906, 22.532], [6.586, 7.459, 21.168], [6.621, 9.947, 24.489], [10.079, 6.686, 20.92], [4.874, 9.908, 22.533], [10.123, 4.693, 24.497], [9.277, 9.894, 18.15], [3.118, 2.247, 24.546], [2.048, 8.903, 18.553], [3.144, 3.792, 20.335], [4.864, 4.657, 22.54], [4.868, 3.4, 24.121], [4.522, 4.45, 17.79], [6.619, 4.694, 24.491], [3.139, 2.404, 17.406], [3.168, 5.434, 19.066], [6.478, 5.218, 18.45], [10.176, 3.73, 20.112], [8.367, 7.184, 22.728], [10.12, 0.816, 23.013], [6.618, 2.253, 24.542], [1.369, 8.65, 24.117], [6.618, 0.818, 23.014], [3.121, 7.501, 24.549], [10.118, 9.945, 24.488], [8.37, 1.935, 22.726], [9.774, 7.639, 17.517], [3.013, 9.065, 20.795], [1.371, 3.399, 24.119], [1.369, 4.655, 22.538], [6.089, 8.886, 17.496], [9.717, 8.29, 14.707], [0.364, 1.413, 15.232], [8.498, 4.041, 16.236], [5.927, 1.451, 15.224], [0.528, 1.134, 13.338], [1.761, 1.559, 18.897], [2.806, 9.033, 16.908], [8.358, 3.982, 18.164], [5.046, 9.352, 19.148], [1.971, 4.021, 17.96], [10.192, 0.264, 16.51], [1.668, 5.323, 16.355], [6.858, 7.121, 17.093], [8.49, 5.713, 15.371], [3.018, 4.362, 15.536], [5.932, 0.083, 16.425], [4.819, 4.557, 15.953], [8.656, 7.521, 16.114], [10.28, 4.959, 17.029], [2.724, 6.516, 17.215], [4.481, 8.42, 16.728], [0.992, 6.488, 15.018], [6.594, 4.461, 16.533], [7.929, 9.272, 16.524], [5.227, 5.714, 14.684]]}, "structure_after_r2SCAN": {"cell_angstrom": [10.5, 10.5, 30.0], "elements": "O O Si O O O O O O Si Si O Si Si Si O O O Si O O O Si O O O Si Si O O Si O O O Si O Si O O Si O O O O O Si O Si O Si Si O O Si Si Si O O O O O Si O O O O Si Si O O O O Hf Hf O Hf O O Hf O Hf O O Hf Hf O Hf O Hf O O O O O O Hf O O O O O Hf O Hf O O Hf Hf O O Hf O O O O O O O O O Hf O O O O Hf O O Hf Hf Hf O O Hf O Hf Hf O O O O O Hf O Ta O Ta Ta Ta O O Al O O O O Ta O O O O Al Ta O O O O O O O", "tags": "10000100011111010100010000011110100100011101110110011100100100010010101011121212111122212122221111112211112121212221212212112212111122222222112211111111111111111111111111", "positions_angstrom": [[5.518, 4.226, 10.435], [2.27, 1.735, 8.642], [4.449, 5.534, 6.444], [8.019, 7.15, 5.451], [8.524, 3.012, 6.676], [10.365, 5.221, 10.741], [5.318, 6.712, 5.703], [0.569, 9.319, 8.892], [6.514, 10.289, 7.942], [2.908, 0.788, 9.858], [2.134, 7.693, 12.071], [5.754, 8.501, 9.924], [1.093, 2.053, 12.005], [0.657, 8.598, 14.488], [6.81, 8.898, 8.759], [9.651, 3.531, 15.166], [5.598, 1.404, 6.079], [8.32, 9.054, 9.384], [6.651, 0.181, 6.344], [6.735, 7.722, 7.649], [9.37, 0.597, 8.095], [4.99, 1.346, 13.528], [8.494, 4.187, 7.788], [1.124, 5.967, 8.567], [9.398, 8.479, 7.142], [2.342, 7.92, 7.42], [1.857, 1.486, 7.054], [9.634, 3.814, 10.415], [4.29, 1.116, 10.684], [2.179, 6.208, 12.78], [6.665, 3.674, 11.475], [7.057, 4.287, 8.489], [4.205, 4.722, 12.59], [2.818, 5.676, 6.35], [5.484, 4.293, 8.834], [1.972, 3.346, 12.523], [4.62, 2.615, 6.576], [8.17, 0.663, 5.907], [8.886, 5.684, 7.372], [5.194, 8.43, 11.454], [1.274, 8.693, 12.986], [5.737, 7.065, 12.161], [1.88, 10.378, 6.822], [3.579, 8.341, 11.678], [10.39, 2.582, 11.09], [1.2, 5.9, 10.137], [4.791, 5.529, 8.039], [2.682, 4.77, 12.165], [5.704, 9.871, 12.066], [1.972, 9.331, 8.055], [1.638, 6.504, 7.1], [8.152, 3.895, 10.966], [7.343, 9.656, 18.903], [5.423, 5.717, 13.052], [9.27, 1.555, 6.772], [6.573, 7.714, 6.029], [1.362, 7.408, 10.678], [0.367, 1.914, 6.495], [4.869, 4.063, 5.844], [6.484, 2.063, 11.654], [4.868, 2.918, 8.178], [9.285, 6.987, 6.49], [3.149, 9.836, 9.047], [6.61, 4.606, 12.811], [9.59, 3.572, 8.816], [6.321, 9.27, 5.557], [5.321, 0.956, 11.953], [9.541, 9.507, 8.398], [1.862, 0.936, 11.112], [3.066, 2.214, 6.257], [2.474, 4.972, 10.556], [0.346, 6.641, 6.099], [4.714, 3.364, 20.478], [8.214, 3.062, 20.123], [9.864, 9.764, 19.702], [2.883, 1.702, 22.931], [4.27, 2.452, 18.773], [8.133, 10.794, 22.452], [1.11, 8.669, 20.183], [6.382, 8.389, 24.466], [4.484, 8.626, 20.526], [8.352, 1.84, 18.644], [9.902, 2.162, 20.856], [3.015, 0.72, 19.222], [9.883, 6.95, 22.942], [2.879, 5.576, 24.416], [8.136, 4.285, 24.039], [6.159, 4.612, 19.874], [4.634, 9.537, 24.036], [6.441, 2.224, 20.836], [1.134, 8.066, 22.65], [4.632, 2.82, 22.646], [4.634, 8.068, 22.648], [2.881, 10.826, 24.399], [4.786, 7.249, 19.038], [8.18, 8.571, 20.451], [1.5, 9.57, 15.44], [3.008, 0.907, 17.156], [2.894, 7.303, 20.76], [1.034, 6.939, 19.093], [9.882, 8.388, 24.465], [2.883, 6.949, 22.942], [2.915, 2.02, 20.899], [1.151, 3.297, 20.423], [1.687, 2.599, 15.731], [7.896, 6.926, 19.284], [6.382, 6.952, 22.94], [9.7, 6.084, 18.896], [9.887, 3.135, 24.459], [7.266, 2.934, 15.318], [8.133, 9.54, 24.037], [4.538, 3.214, 15.83], [8.138, 5.544, 22.46], [1.137, 2.82, 22.64], [1.129, 10.791, 22.452], [6.345, 8.115, 21.034], [6.385, 10.832, 24.408], [9.868, 7.447, 20.825], [4.638, 10.792, 22.453], [9.888, 5.578, 24.417], [8.969, 10.587, 18.058], [2.883, 3.132, 24.466], [1.853, 9.547, 18.444], [2.933, 4.522, 20.245], [4.629, 5.542, 22.46], [4.632, 4.285, 24.041], [4.33, 5.137, 17.689], [6.384, 5.578, 24.41], [2.914, 3.045, 17.292], [2.958, 6.138, 18.963], [6.27, 5.902, 18.344], [9.982, 4.485, 20.016], [8.132, 8.068, 22.648], [9.885, 1.7, 22.933], [6.383, 3.138, 24.462], [1.133, 9.535, 24.037], [6.383, 1.703, 22.934], [2.886, 8.386, 24.468], [9.882, 10.83, 24.408], [8.134, 2.819, 22.646], [9.509, 8.127, 17.384], [2.77, 9.798, 20.72], [1.136, 4.284, 24.038], [1.133, 5.54, 22.457], [5.846, 9.484, 17.412], [9.541, 8.884, 14.57], [0.133, 1.954, 15.14], [8.316, 4.62, 16.16], [5.727, 1.965, 15.203], [0.451, 1.379, 13.344], [1.534, 2.237, 18.803], [2.577, 9.688, 16.793], [8.162, 4.642, 18.127], [4.793, 10.032, 19.037], [1.782, 4.682, 17.896], [9.976, 0.849, 16.451], [1.482, 5.899, 16.259], [6.642, 7.716, 16.971], [8.287, 6.272, 15.266], [2.855, 4.946, 15.469], [5.755, 0.767, 16.574], [4.663, 5.085, 15.877], [8.425, 8.118, 15.958], [10.086, 5.468, 16.919], [2.495, 7.152, 17.082], [4.253, 9.084, 16.584], [0.75, 7.04, 14.94], [6.421, 5.009, 16.493], [7.688, 9.865, 16.385], [5.159, 6.115, 14.557]]}, "run_times": ["melt and quench of 2 cells with the learned potential PET-MAD, 64 runs (170 atoms): 2,696 to 5,265 s each on 4 vCPUs (AMD EPYC, Intel Xeon).", "r²SCAN relaxation, 128 runs (170 atoms): 122 to 1,030 s each on 16 vCPUs (AMD EPYC, Intel Xeon).", "HSE06 single point, 4 runs (170 atoms): 577 to 1,175 s each on 16 vCPUs (Intel Xeon)."]}